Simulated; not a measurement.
{"formula": "Ba4IrSe", "space_group": "C2/m", "property": "Bader charges", "method": {"name": "r²SCAN+rVV10, with Bader's analysis of the density", "program": "our DFT code", "known_error": "In our tests on over 100 crystals, our DFT code's and VASP's mean charges of an element differed by 0.01 e in the median, and by about 0.3 e at most, in perchlorates, where our DFT code's match a calculation with all the electrons."}, "notes": ["A Bader charge is not an oxidation state: in a salt it's usually smaller, and in an alloy it also counts how the atoms share the space.", "Our own script averages the atoms' charges, and gives any maximum of the density on a bond between two like atoms of a non-metal or metalloid to those atoms.", "Electrons between the atoms, as in an electride, count as an atom's unless the density has a maximum there.", "The values leave out spin–orbit coupling."], "values": {"mean_charges_e": {"Ba": 0.86, "Ir": -2.0, "Se": -1.46}, "mean_basin_volumes_Å3": {"Ba": 48.1, "Ir": 45.3, "Se": 42.5}}, "structure": {"cell": {"a": 15.542, "b": 4.558, "c": 8.062, "beta": 101.07}, "sites": [["Ba", "4i", 0.1102, 0, 0.346], ["Ba", "4i", 0.3895, 0, 0.1174], ["Ir", "2a", 0, 0, 0], ["Se", "2d", 0, 0.5, 0.5]], "relaxed_in": "r²SCAN+rVV10", "starting_structure": "a calculated one from the Alexandria database"}, "ground_state": {"method": "r²SCAN+rVV10", "program": "our DFT code", "energy_above_hull_meV_per_atom": 90, "magnetic_order": "none"}, "run_times": {"this_property": ["Our DFT code, r²SCAN+rVV10 single point with Bader charges (6 atoms, 384 k-points, spin-polarised): 71 s on 16 vCPUs (AMD EPYC)."]}}